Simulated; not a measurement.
{"material": "amorphous SiO₂/largely crystalline HfO₂ with an oxide layer of 75% Zr and 25% Mg", "family": "dipole layers between amorphous silica and largely crystalline hafnia", "design": {"dopant": "Mg", "codopant": "Zr", "share": 75}, "added_cations_1e14_per_cm2": {"Mg": 1.81, "Zr": 5.44}, "method": "Learned potentials made this structure. NEP89 quenched the two films, and PET-MAD relaxed them, and then, with every mass set to 25 u, melted the middle of the stack at 5000 K, held it at 3200 K for 4.5 ps, cooled it to 1400 K in 9 ps and then to 100 K, and relaxed it. r²SCAN at 500 eV (PAW, Γ point, dipole correction) then relaxed it for up to 12 steps, towards 0.12 eV/Å. Atoms tagged 0 stayed where the potentials put them, and those tagged 2 moved as one body. The undoped stacks' and crystalline oxides' values were calculated beforehand in the DFT code, with the same PAW files. A threshold shift is the vacuum step of a blank, which is the same stack with a layer of HfO₂, less this stack's.", "check_against_measurements": "This method missed its check: for six elements, differences between mean shifts were 0.32 V off, where 0.25 was allowed and predicting no change gives 0.44. That supports a large change's direction, and not its size. The other quantities are unchecked. No measured shift was compared for Zr.", "limits": "There is no silicon channel, gate metal or fixed charge, and the layer was put at the interface by hand. The potentials have no explicit long-range electrostatics. PET-MAD's energies favour large dipoles more than r²SCAN's do, so it probably exaggerates differences between layers. The slab's free faces can set its gap. The melt's height is fixed by an assumed volume for each oxide, which the added thickness mostly repeats.", "note": "This is one small glass. Its step scatters from glass to glass by 0.6 to 1.2 V, depending on the layer, so only the mean of many is a prediction. A state's shares are as the DFT code divides it among the atoms, and another division would give other shares.", "zero_of_the_shifts": "The blank only adds HfO₂ to HfO₂, which should shift nothing, yet its vacuum step lies 0.26 ± 0.05 V from that of the stack with no layer, for an unknown cause. So the zero of these shifts is unsure by about that much, and those from the blank were mostly more negative than the measured ones. This layer's mean shift is negative from the blank and positive from the stack with no layer, so the calculation doesn't show which way it moves a threshold.", "threshold_shift_of_all_cells_V": {"mean": -0.092, "standard_error": 0.061, "cells": 128, "mean_from_the_stack_with_no_layer": 0.173}, "r2SCAN": {"vacuum_step_hafnia_less_silica_eV": -0.603, "slab_gap_eV": 4.259, "highest_filled_state_shares": {"O": 0.95, "Si": 0.0, "Hf": 0.05, "Mg": 0.0, "Zr": 0.0}, "lowest_empty_state_shares": {"O": 0.34, "Si": 0.01, "Hf": 0.08, "Mg": 0.01, "Zr": 0.56}, "threshold_shift_V": -1.005, "largest_force_left_eV_per_angstrom": 0.078, "dopants": {"Mg": {"effective_coordination_number": 4.9, "oxygen_bond_angstrom": 2.096, "share_of_its_oxygens_on_Si": 0.18, "share_of_its_oxygens_on_Hf": 0.82}, "Zr": {"effective_coordination_number": 5.07, "oxygen_bond_angstrom": 2.084, "share_of_its_oxygens_on_Si": 0.31, "share_of_its_oxygens_on_Hf": 0.65}}, "Si_O_Si_bridges": 44, "oxygens_on_one_Si": 8, "O_O_bonds": 0}, "structure_from_the_learned_potentials": {"cell_angstrom": [10.5, 10.5, 28.0], "elements": "O O O Si O Si O Si O O O Si Si O Si O Si O O Si O O O Si Si O O O Si Si O Si O Si O Si O Si O Si O O Si O Si O O O O Si O O O O O O O O O O Si O Si O Si O O O O O Si O Hf Hf O Hf O O O O O O Hf O Hf Hf O Hf O Hf O O O O O Hf Hf Hf O O Hf O Hf O O O O Hf Hf O O O Hf O O O Hf O O Hf O O O Hf O O O O O O Hf O Hf O O O Hf O O Hf O O Hf O Mg Mg O Zr O O O Zr O O O O O O O O Zr O O Zr Zr Zr", "tags": "1110100110100011111010010000001110010101011001001011010100111100100011102221121221221211112211121112121211212121221211222122212121112122121212211111111111111111111111", "positions_angstrom": [[2.592, 5.737, 9.639], [2.869, 4.908, 11.846], [4.607, 0.543, 9.624], [3.048, 6.274, 8.232], [6.278, 6.346, 9.906], [3.704, 4.766, 5.767], [3.866, 1.414, 7.277], [5.27, 0.478, 11.092], [0.678, 6.991, 10.986], [5.513, 8.206, 5.152], [6.367, 5.047, 12.121], [8.765, 9.824, 6.085], [5.03, 0.634, 8.094], [2.208, 0.648, 5.328], [2.949, 9.168, 11.436], [6.882, 0.332, 11.124], [5.671, 7.423, 8.727], [9.89, 9.027, 12.258], [8.564, 1.63, 9.621], [8.962, 6.721, 6.276], [6.952, 6.779, 14.468], [8.94, 5.704, 7.556], [10.147, 10.12, 5.24], [1.921, 6.384, 11.889], [7.987, 1.631, 8.071], [7.657, 6.452, 5.306], [0.04, 3.918, 8.713], [5.44, 9.821, 7.203], [5.764, 9.775, 5.596], [8.961, 4.293, 8.352], [4.563, 9.606, 11.689], [7.246, 7.582, 10.577], [0.839, 1.276, 9.228], [3.611, 1.467, 5.677], [2.461, 5.691, 5.164], [7.356, 6.039, 13.07], [8.666, 0.412, 7.275], [7.698, 1.754, 11.001], [1.766, 6.825, 7.411], [1.094, 10.168, 9.007], [6.324, 6.992, 7.35], [7.898, 4.513, 9.614], [3.262, 4.42, 10.327], [6.371, 1.542, 8.144], [6.106, 6.777, 5.744], [8.432, 2.073, 12.402], [8.414, 3.063, 7.422], [5.112, 5.533, 5.341], [2.372, 9.621, 9.958], [1.471, 6.856, 5.802], [6.392, 8.618, 9.592], [10.413, 9.297, 9.665], [4.819, 0.511, 5.0], [1.23, 6.09, 13.298], [8.879, 8.308, 6.681], [4.833, 4.343, 10.054], [3.632, 4.993, 7.387], [3.628, 3.132, 5.354], [3.03, 7.564, 11.709], [0.196, 3.194, 11.249], [10.114, 8.224, 10.854], [7.197, 7.475, 12.167], [1.202, 9.896, 5.747], [1.726, 8.403, 5.267], [6.45, 4.476, 10.522], [1.096, 9.805, 7.351], [4.09, 7.516, 8.43], [7.354, 10.024, 5.268], [6.555, 2.853, 10.796], [2.408, 3.16, 9.83], [0.79, 2.844, 9.765], [10.402, 6.494, 5.534], [3.913, 9.315, 22.566], [9.17, 9.31, 22.578], [5.06, 0.562, 23.0], [2.729, 9.482, 18.909], [6.81, 0.454, 19.249], [0.134, 2.31, 21.181], [4.668, 8.676, 14.645], [5.386, 5.814, 21.181], [5.056, 4.065, 22.995], [9.159, 1.81, 17.93], [3.909, 5.811, 22.565], [7.916, 2.31, 20.995], [4.493, 4.411, 16.383], [1.251, 0.562, 21.463], [3.908, 4.167, 18.574], [10.184, 7.811, 16.796], [6.496, 7.541, 19.392], [2.752, 2.476, 18.529], [0.137, 9.312, 21.183], [7.911, 5.814, 20.994], [1.391, 0.623, 19.296], [7.83, 0.034, 14.277], [4.087, 8.875, 17.589], [1.246, 7.561, 21.459], [1.668, 5.612, 15.157], [0.107, 0.467, 17.71], [8.556, 7.16, 17.862], [2.62, 0.567, 22.938], [7.615, 9.056, 18.743], [10.313, 7.556, 22.993], [2.542, 5.65, 18.871], [5.056, 7.562, 22.996], [8.53, 4.25, 18.037], [9.152, 8.528, 15.288], [7.874, 0.562, 22.956], [7.216, 5.764, 18.55], [3.91, 2.311, 22.568], [6.744, 9.313, 16.932], [2.659, 5.808, 20.976], [3.519, 4.958, 14.684], [1.247, 4.06, 21.46], [2.665, 9.323, 20.978], [5.656, 3.456, 14.786], [5.391, 9.315, 21.186], [7.485, 2.397, 18.807], [1.016, 2.354, 17.189], [2.616, 4.063, 22.934], [9.168, 2.308, 22.577], [0.131, 5.809, 21.177], [1.371, 7.627, 15.434], [7.871, 7.563, 22.951], [6.501, 4.063, 21.477], [10.313, 4.059, 22.995], [0.139, 0.33, 15.732], [2.663, 2.31, 20.977], [2.749, 0.033, 15.387], [2.617, 7.564, 22.928], [5.507, 0.505, 15.136], [6.894, 2.007, 15.157], [1.833, 7.536, 19.321], [9.165, 5.808, 22.577], [0.086, 5.674, 16.62], [7.87, 4.061, 22.951], [7.92, 9.32, 20.995], [1.643, 1.826, 15.17], [10.317, 0.559, 22.998], [1.411, 9.23, 17.394], [6.505, 0.563, 21.48], [6.445, 2.074, 17.092], [5.39, 2.312, 21.187], [6.5, 7.563, 21.478], [3.838, 0.774, 18.585], [5.305, 0.306, 17.308], [4.244, 3.663, 13.339], [9.488, 9.403, 18.176], [9.852, 3.353, 13.068], [3.327, 2.715, 16.564], [3.084, 2.128, 13.869], [4.808, 1.538, 12.22], [9.759, 10.172, 13.939], [0.251, 1.493, 13.605], [0.727, 3.758, 14.867], [2.323, 9.914, 12.716], [2.957, 5.964, 16.896], [8.721, 5.135, 13.118], [1.38, 4.111, 19.248], [5.962, 5.55, 17.109], [8.784, 7.525, 10.204], [3.984, 0.292, 13.705], [8.736, 2.968, 15.228], [6.503, 4.022, 19.438], [9.88, 3.671, 16.735], [6.784, 8.796, 15.013], [3.071, 8.621, 15.9]]}, "structure_after_r2SCAN": {"cell_angstrom": [10.5, 10.5, 28.0], "elements": "O O O Si O Si O Si O O O Si Si O Si O Si O O Si O O O Si Si O O O Si Si O Si O Si O Si O Si O Si O O Si O Si O O O O Si O O O O O O O O O O Si O Si O Si O O O O O Si O Hf Hf O Hf O O O O O O Hf O Hf Hf O Hf O Hf O O O O O Hf Hf Hf O O Hf O Hf O O O O Hf Hf O O O Hf O O O Hf O O Hf O O O Hf O O O O O O Hf O Hf O O O Hf O O Hf O O Hf O Mg Mg O Zr O O O Zr O O O O O O O O Zr O O Zr Zr Zr", "tags": "1110100110100011111010010000001110010101011001001011010100111100100011102221121221221211112211121112121211212121221211222122212121112122121212211111111111111111111111", "positions_angstrom": [[2.542, 5.645, 9.597], [2.929, 4.694, 11.706], [4.522, 0.482, 9.583], [3.048, 6.274, 8.232], [6.242, 6.285, 9.847], [3.704, 4.766, 5.767], [3.866, 1.414, 7.277], [5.15, 0.369, 11.058], [0.684, 6.893, 10.792], [5.513, 8.206, 5.152], [6.322, 4.944, 11.964], [8.765, 9.824, 6.085], [5.03, 0.634, 8.094], [2.208, 0.648, 5.328], [2.859, 8.94, 11.316], [6.761, 0.264, 11.06], [5.667, 7.406, 8.724], [9.751, 8.802, 12.098], [8.515, 1.589, 9.631], [8.962, 6.721, 6.276], [6.616, 6.547, 14.334], [8.94, 5.704, 7.556], [10.147, 10.12, 5.24], [1.895, 6.158, 11.668], [7.987, 1.631, 8.071], [7.657, 6.452, 5.306], [0.04, 3.918, 8.713], [5.44, 9.821, 7.203], [5.764, 9.775, 5.596], [8.961, 4.293, 8.352], [4.438, 9.477, 11.604], [7.239, 7.479, 10.539], [0.762, 1.193, 9.229], [3.611, 1.467, 5.677], [2.461, 5.691, 5.164], [7.227, 5.883, 12.993], [8.666, 0.412, 7.275], [7.532, 1.702, 10.933], [1.766, 6.825, 7.411], [1.035, 10.096, 8.984], [6.324, 6.992, 7.35], [7.883, 4.46, 9.592], [3.271, 4.284, 10.167], [6.371, 1.542, 8.144], [6.106, 6.777, 5.744], [8.132, 2.084, 12.372], [8.414, 3.063, 7.422], [5.112, 5.533, 5.341], [2.316, 9.468, 9.857], [1.471, 6.856, 5.802], [6.402, 8.572, 9.603], [10.335, 9.198, 9.567], [4.819, 0.511, 5.0], [1.092, 5.729, 12.99], [8.879, 8.308, 6.681], [4.814, 4.314, 9.791], [3.632, 4.993, 7.387], [3.628, 3.132, 5.354], [3.024, 7.34, 11.578], [0.137, 3.085, 11.204], [10.066, 8.062, 10.7], [7.189, 7.372, 12.13], [1.202, 9.896, 5.747], [1.726, 8.403, 5.267], [6.388, 4.405, 10.392], [1.096, 9.805, 7.351], [4.09, 7.516, 8.43], [7.354, 10.024, 5.268], [6.391, 2.772, 10.62], [2.373, 3.05, 9.698], [0.745, 2.77, 9.73], [10.402, 6.494, 5.534], [3.305, 8.909, 22.21], [8.562, 8.904, 22.223], [4.452, 0.156, 22.644], [2.29, 9.137, 18.606], [6.299, 0.078, 18.904], [-0.474, 1.904, 20.826], [4.316, 8.392, 14.418], [4.777, 5.408, 20.826], [4.448, 3.659, 22.64], [8.796, 1.49, 17.728], [3.301, 5.405, 22.21], [7.308, 1.904, 20.64], [4.092, 4.102, 16.194], [0.643, 0.156, 21.108], [3.254, 3.928, 18.288], [9.825, 7.502, 16.618], [5.992, 7.163, 19.043], [2.304, 2.141, 18.302], [-0.472, 8.906, 20.827], [7.303, 5.408, 20.639], [0.913, 0.217, 19.008], [7.537, -0.2, 14.022], [3.67, 8.495, 17.334], [0.638, 7.155, 21.104], [1.371, 5.327, 14.922], [-0.329, 0.109, 17.439], [8.164, 6.791, 17.613], [2.012, 0.161, 22.583], [7.16, 8.665, 18.449], [9.705, 7.15, 22.638], [1.716, 5.32, 18.393], [4.447, 7.156, 22.641], [8.18, 3.902, 17.959], [8.801, 8.258, 15.101], [7.266, 0.156, 22.601], [6.804, 5.392, 18.311], [3.302, 1.905, 22.212], [6.329, 8.992, 16.66], [2.051, 5.402, 20.621], [3.168, 4.628, 14.47], [0.639, 3.654, 21.105], [2.057, 8.917, 20.623], [5.311, 3.168, 14.56], [4.783, 8.909, 20.831], [7.052, 2.042, 18.513], [0.672, 1.94, 16.959], [2.008, 3.657, 22.579], [8.56, 1.902, 22.222], [-0.477, 5.403, 20.822], [0.945, 7.305, 15.153], [7.262, 7.156, 22.596], [5.893, 3.656, 21.122], [9.705, 3.653, 22.64], [-0.155, 0.004, 15.483], [2.055, 1.904, 20.622], [2.46, -0.245, 15.213], [2.009, 7.158, 22.573], [5.252, 0.201, 14.892], [6.614, 1.779, 14.862], [1.147, 7.18, 18.959], [8.557, 5.402, 22.221], [0.032, 5.341, 16.756], [7.262, 3.655, 22.596], [7.312, 8.914, 20.64], [1.329, 1.504, 14.98], [9.709, 0.153, 22.643], [1.012, 8.899, 17.083], [5.897, 0.157, 21.125], [6.091, 1.753, 16.785], [4.782, 1.906, 20.832], [5.892, 7.157, 21.122], [3.372, 0.409, 18.313], [4.924, 0.028, 17.059], [3.899, 3.338, 13.143], [9.051, 9.058, 17.91], [9.682, 3.201, 12.99], [2.987, 2.353, 16.327], [2.698, 1.836, 13.616], [4.668, 1.413, 12.184], [9.449, 9.89, 13.76], [-0.09, 1.267, 13.426], [0.405, 3.507, 14.77], [2.123, 9.606, 12.566], [2.658, 5.766, 16.594], [8.604, 5.022, 13.131], [0.732, 3.638, 18.908], [5.64, 5.144, 16.812], [8.745, 7.33, 10.078], [3.704, 0.065, 13.57], [8.426, 2.737, 15.185], [5.956, 3.618, 19.074], [9.588, 3.346, 16.723], [6.431, 8.566, 14.75], [2.703, 8.275, 15.634]]}, "run_times": ["melt and quench of 2 cells with the learned potential PET-MAD, 64 runs (166 atoms): 2,265 to 5,915 s each on 4 vCPUs (AMD EPYC, Intel Xeon).", "r²SCAN relaxation, 128 runs (166 atoms): 116 to 1,186 s each on 16 vCPUs (AMD EPYC, Intel Xeon).", "HSE06 single point, 4 runs (166 atoms): 663 to 795 s each on 16 vCPUs (AMD EPYC, Intel Xeon)."]}